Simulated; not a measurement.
{"formula": "Ag3Zn2F8", "space_group": "C2/m", "property": "orbital make-up of the electronic states", "method": {"name": "r²SCAN, with Löwdin's projections of the states", "program": "our DFT code", "known_error": "In our tests on 61 crystals, our DFT code and VASP agreed within 0.05 eV on a centre and 1 point on a share nine times in ten, but another choice of orbitals often changes a share by 10 to 60% of itself, and typically moves a centre by 0.1 eV, or by 0.3 for an early metal's d and 0.7 for a metal's p."}, "notes": ["Our DFT code projects the states on free atoms' orbitals, made orthogonal by Löwdin's method, and our own script averages over energy, so counts and shares are approximate.", "A shell's centre is the mean energy of the middle 80% of its filled states, over all its element's atoms, and its marks are the means around their 10% and 90% points. Its count includes its share of the bonds, so a formally empty shell has one too.", "What a shell has below the lowest energy that is counted, as in the 2s bands of N, O and F, is left out, so its count can be short.", "In our tests against measurement (in arXiv:1505.05245 and arXiv:2007.11150), r²SCAN put the d states of Zn and Cd 1.6 to 3.2 eV too high.", "Energies are from the valence-band top, and states are counted down to −12 eV, or −17 for Zn 3d. A shell may have gaps between its marks, so its centre is a mean and needn't be a level. Weight in a distant band can pull a mark far out, and the centre too.", "The shares of the highest filled and the lowest empty state are means over any states that are degenerate with them. Those within 0.3 eV can differ, since a flatter band nearby can outweigh that state.", "The rest of the states lies in shells that aren't named, such as most elements' outer s, or in no orbital, as between the atoms. Most metals' empty p shells aren't projected on, so their neighbours' counts and shares take in part of that weight.", "The remaining notes are on the crystal's structure and ground state.", "r²SCAN can choose the wrong magnetic order, or give one to a crystal that really has none."], "caution": "The crystal's structure or ground state is in some doubt; see the notes after the results.", "values": {"filled_shells": {"Ag 4d": {"electrons_per_atom": 9.7, "centre_eV": -2.1, "lower_mark_eV": -4.5, "upper_mark_eV": -0.7}, "Zn 3d": {"electrons_per_atom": 10.0, "centre_eV": -4.24, "lower_mark_eV": -5.7, "upper_mark_eV": -2.3}, "F 2p": {"electrons_per_atom": 5.7, "centre_eV": -3.85, "lower_mark_eV": -5.7, "upper_mark_eV": -1.6}}, "shares_within_0.3_eV_of_the_valence_band_top_percent": {"Ag 4d": 65, "F 2p": 31, "Zn 3d": 3, "the rest": 2}, "shares_within_0.3_eV_of_the_conduction_band_bottom_percent": {"Ag 4d": 61, "F 2p": 37, "Zn 3d": 1, "the rest": 1}, "shares_of_the_highest_filled_state_percent": {"Ag 4d": 59, "F 2p": 36, "Zn 3d": 3, "the rest": 2}, "shares_of_the_lowest_empty_state_percent": {"Ag 4d": 62, "F 2p": 36, "the rest": 2}, "other_spins_edge_below_the_valence_band_top_eV": 0.04, "other_spins_edge_above_the_conduction_band_bottom_eV": 1.75, "top_and_bottom_have_opposite_spins": false}, "structure": {"cell": {"a": 12.191, "b": 6.434, "c": 5.227, "beta": 113.53}, "sites": [["Ag", "2a", 0, 0, 0], ["Ag", "4h", 0, 0.2364, 0.5], ["Zn", "4i", 0.2628, 0, 0.9924], ["F", "4i", 0.1441, 0, 0.5921], ["F", "4i", 0.3774, 0, 0.3963], ["F", "8j", 0.1538, 0.2348, 0.0482]], "relaxed_in": "r²SCAN", "starting_structure": "a calculated one from the Alexandria database"}, "ground_state": {"method": "r²SCAN", "program": "our DFT code", "energy_above_hull_meV_per_atom": 93, "magnetic_order": "ferromagnetic", "kind_of_order_is_decided_in_this_method": false}, "notes_on_the_results": {"notes": ["The remaining notes are on the crystal's structure and ground state.", "The magnetic order is undecided, since the lowest states are too close to rank with confidence.", "Without a U, the gap in r²SCAN of a compound with moments on an open d shell can be several times too narrow."]}, "run_times": {"this_property": ["Our DFT code, r²SCAN single point with density of states (13 atoms, 6×6×6 k-mesh, 1,200-point k-mesh for the density of states, spin-polarised): 56 s on 16 vCPUs (AMD EPYC)."]}}